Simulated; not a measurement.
{"formula": "C16H12MnN8", "space_group": "C2/c", "property": "lattice thermal conductivity", "of": {"temperature_K": 300}, "method": {"name": "the phonons' Boltzmann equation with three-phonon, four-phonon and isotope scattering but none by spins, and wave-like tunnelling between branches, on forces from r²SCAN+rVV10", "program": "The DFT code, phono3py 4.13 and FourPhonon 1.3, with our own scripts for the force constants", "known_error": "In our tests near 300 K, some in PBEsol, crystals that were too anharmonic for this method or had imaginary modes came out at 0.3 to 4 times the measured value."}, "notes": ["The forces are those of the antiferromagnetic state that was calculated, at 0 K. Heat that the spins carry is left out, and so is their scattering of phonons. That scattering would lower the lattice's part, above all where the spins are disordered. In our test at 300 K, MnF₂, MnO and MnTe, and NiO and Fe₂O₃ with a U, came out at 0.7 to 1.4 times their measured conductivities, but Cr₂O₃ at 3.4 times.", "Wavevectors q are in the reciprocal axes of the conventional cell.", "The remaining notes are on the crystal's structure and ground state.", "Without a U, the gap in r²SCAN+rVV10 of a compound with moments on an open d shell can be several times too narrow.", "r²SCAN+rVV10 can choose the wrong magnetic order, or give one to a crystal that really has none."], "caution": "Some of these results are doubtful; see the notes after them.", "structure": {"cell": {"a": 16.595, "b": 9.605, "c": 11.825, "beta": 119.59}, "sites": [["Mn", "4c", 0.25, 0.25, 0], ["C", "8f", 0.044, 0.1622, 0.9503], ["C", "8f", 0.0516, 0.1529, 0.2707], ["C", "8f", 0.104, 0.282, 0.3395], ["C", "8f", 0.0847, 0.3592, 0.4232], ["C", "8f", 0.1098, 0.1744, 0.6998], ["C", "8f", 0.1346, 0.4792, 0.4799], ["C", "8f", 0.1752, 0.3303, 0.3195], ["C", "8f", 0.2206, 0.4527, 0.378], ["N", "8f", 0.0407, 0.1229, 0.5971], ["N", "8f", 0.123, 0.1905, 1.0033], ["N", "8f", 0.178, 0.2119, 0.791], ["N", "8f", 0.2006, 0.4721, 0.9564], ["H", "8f", 0.0612, 0.1354, 0.187], ["H", "8f", 0.0301, 0.328, 0.4429], ["H", "8f", 0.0842, 0.0634, 0.3351], ["H", "8f", 0.1209, 0.5412, 0.5452], ["H", "8f", 0.194, 0.2749, 0.256], ["H", "8f", 0.2742, 0.5053, 0.8606]], "relaxed_in": "r²SCAN+rVV10", "starting_structure": "a measured one from the Crystallography Open Database"}, "values": {"conductivity_W_per_m_K": null}, "ground_state": {"method": "r²SCAN+rVV10", "program": "dft", "energy_above_hull_meV_per_atom": 234, "magnetic_order": "antiferromagnetic"}, "notes_on_the_results": {"notes": ["The conductivity isn't settled, since the calculation gives its phonons a mean width of 43.6% of their frequencies, counting none as over 100%, which is too wide for the method, whose limit is 8%. That width may be the method's error, since the crystal has stiff bonds, with phonons up to 3192 cm⁻¹, and where such bonds swing, as in a molecular ion, this method can overstate four-phonon scattering. Without four-phonon scattering, whose calculated rates are unsure once they are so high, the mean width would be 5.9%. The fitted force constants give no imaginary phonon.", "Much of the heat would pass by tunnelling between modes, which this method overestimates in a crystal of weakly bound layers, chains or molecules. The solution itself came to 3.01 W/(m K), as a mean over directions. That and the figures below may be far off, and count as no values. In our tests, crystals that were too anharmonic mostly came out at 0.4 to 0.9 times their measured conductivities, but CuI at 4 times. The force constants were fitted to the forces in 70 randomly displaced supercells, with Born charges found by perturbation theory with PBEsol+U, on the crystal as relaxed in that, with a U of 3.9 eV on Mn.", "By direction, the solution came to 4.06 W/(m K) along a, 2.19 along b and 3.88 along c, and its principal values are 2.19, 2.29 and 4.55. The lowest lies along b. The lowest isn't settled, since much of it is tunnelling between modes, which this method overestimates across weakly bound layers or chains. The middle principal value, 2.29, may be too high, since 99% of it is tunnelling between modes, which this method overestimates across weakly bound chains or molecules.", "The heat capacity is 1.56 MJ/(m³ K). In displacements as large as classical thermal motion's, the cubic forces are 14% of the harmonic ones. The strongest bonds set that figure, which says little of a loosely held atom. Over all the modes, most of which carry little heat, the phonons' widths are on average 43.6% of their frequencies, and would be 5.9% without four-phonon scattering. Four-phonon collisions make 61% of the scattering of those that carry the heat.", "Half of the heat is carried by phonons below 41 cm⁻¹, and nine tenths below 216, in a spectrum that reaches 3192 and whose widest gap runs from 2289 to 3003. Half is carried by free paths of over 0.33 nm, in modes that hold 1.6% of the heat capacity. Half is carried by phonons that are faster than 1.3 km/s, and half by those that live longer than 0.33 ps. These medians follow whichever modes still carry the heat, so more scattering can raise them.", "By frequency, in steps of 50 cm⁻¹ from zero, the shares of the heat are 54, 16, 11, 7, 7 and 3%, with 2% above 300. By branch, counted from the lowest at each wavevector, the first 6 carry 27, 14, 4, 5, 1 and 2%, and the other 216 together 47%.", "These are the 8 modes with the largest shares of the heat on this mesh of 90 wavevectors, each with its number of equivalent wavevectors, its frequency, speed and lifetime, and their joint share: branch 1 at q = (0, 0, 1/3), ×2, 19 cm⁻¹, 1.8 km/s, 3.8 ps, 11.5%; branch 1 at q = (2/3, 1/5, −1/3), ×4, 23 cm⁻¹, 1.4 km/s, 1.6 ps, 4.1%; branch 3 at q = (0, 1/5, 0), ×2, 24 cm⁻¹, 2.7 km/s, 0.72 ps, 3.5%; branch 2 at q = (1/3, 1/5, 0), ×4, 22 cm⁻¹, 1.6 km/s, 1.00 ps, 3.3%; branch 1 at q = (1/3, 1/5, −1/3), ×4, 16 cm⁻¹, 1.5 km/s, 0.83 ps, 3.1%; branch 1 at q = (0, 1/5, 0), ×2, 7 cm⁻¹, 0.95 km/s, 3.9 ps, 2.3%; branch 2 at q = (0, 2/5, 0), ×2, 26 cm⁻¹, 1.4 km/s, 1.4 ps, 1.7%; branch 4 at q = (1/3, 0, 0), ×2, 41 cm⁻¹, 2.4 km/s, 0.39 ps, 1.6%. The modes nearest Γ also stand for the longer waves that the mesh misses, so their shares, and those of the lowest frequencies, depend on the mesh. The four-phonon rates are sampled at random, so the lifetime and share of a mode that is scattered mostly that way can be far off.", "It would be 4% higher without four-phonon scattering, the same with one isotope of each element, and the same by relaxation times. Tunnelling between modes gives 99% of it, or 3.0 W/(m K), which is left out of the shares of the heat above. In grains of 100 nm, whose walls scatter every phonon, it is 3.01 W/(m K), or 100% as much. That includes 3.0 W/(m K) of tunnelling, which was calculated again with the walls' scattering added to the modes' widths. Of the heat in those grains, tunnelling aside, half is carried below 41 cm⁻¹ and nine tenths below 216, and the lowest three branches carry 44%. Tunnelling isn't calculated again for the mean values without four-phonon scattering and with one isotope of each element, but is held at 3.0 W/(m K).", "By the fitted force constants, the lowest optical mode at Γ is 35 cm⁻¹, with 42% of its kinetic energy on C, 31% on N and 23% on Mn; and the lowest mode of the waves that double the cell, at q = (1/2, 1/2, 0), is 22 cm⁻¹, with 50% of its kinetic energy on C, 31% on N and 15% on Mn. Under 40 cm⁻¹ the fit can be off by tens of cm⁻¹, and can hide a weak instability. A mode can be low because its atoms are heavy, so these shares needn't show which atom is held most loosely.", "At 300 K its phonons are strongly damped. Heat then also shifts their frequencies, which is left out, and can change the value by a third or more. The widths and the four-phonon share may be too high, and the conductivity too low, since the crystal has stiff bonds, with phonons up to 3192 cm⁻¹, and where such bonds swing, as in a molecular ion, this method can overstate four-phonon scattering. Hydrogen's zero-point motion is large, and its effect on the force constants is left out. In our test, r²SCAN gave LiH 1.5 times its measured conductivity, and NaH 3 times a pressed pellet's.", "In its harmonic spectrum, by frozen waves, a mode at Γ or on the zone's boundary is too soft, beside the calculation's noise, to be sure of its frequency or that it's real.", "The remaining notes are on the crystal's structure and ground state.", "The crystal's relaxation moved far from the starting structure.", "Its volume ends 8% smaller and its cell's c ends 10% shorter than in the measured structure from which it began. The calculation leaves out thermal and zero-point expansion."]}, "run_times": {"this_property": ["Drawing of randomly displaced supercells: 24 s on 4 vCPUs (AMD EPYC).", "r²SCAN+rVV10 single point, 74 runs (spin-polarised): from 11 s (222 atoms, 1 k-point) to 4.0 min (370 atoms, 4 k-points) on 16 vCPUs, summing to 76 min.", "PBEsol+U single point (74 atoms, 16 k-points, spin-polarised): 11 s on 16 vCPUs (AMD EPYC).", "PBEsol+U relaxation, 3 runs (74 atoms, spin-polarised): from 17 s (16 k-points, 2 steps) to 99 s (16 k-points, 16 steps) on 16 vCPUs, summing to 2.6 min.", "PBEsol+U single point with band energies, 2 runs (74 atoms, 48 k-points, spin-polarised): 56 s (bands at 53 k-points) and 76 s (bands at 76 k-points) on 16 vCPUs.", "PBEsol+U DFPT permittivity and Born charges with their ground state (74 atoms, 18 k-points, further k-points of its own for the field's response, spin-polarised): 2.0 min on 16 vCPUs (AMD EPYC).", "phono3py and FourPhonon, phonon Boltzmann transport with three-phonon scattering and randomly sampled four-phonon processes, after a fit of force constants to given forces (74 atoms, 90 three-phonon q-points): 61 min on 32 vCPUs (Intel Xeon).", "Together these used 55 vCPU-hours."]}}